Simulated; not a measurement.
{"formula": "Ba3LaY2Te6", "space_group": "C2/m", "property": "Bader charges", "method": {"name": "r²SCAN+rVV10, with Bader's analysis of the density", "program": "our DFT code", "known_error": "In our tests on over 100 crystals, our DFT code's and VASP's mean charges of an element differed by 0.01 e in the median, and by about 0.3 e at most, in perchlorates, where our DFT code's match a calculation with all the electrons."}, "notes": ["A Bader charge is not an oxidation state: in a salt it's usually smaller, and in an alloy it also counts how the atoms share the space.", "Our own script averages the atoms' charges, and gives any maximum of the density on a bond between two like atoms of a non-metal or metalloid to those atoms.", "Electrons between the atoms, as in an electride, count as an atom's unless the density has a maximum there.", "The values leave out spin–orbit coupling."], "values": {"mean_charges_e": {"Ba": 1.27, "La": 1.56, "Y": 1.75, "Te": -1.48}, "mean_basin_volumes_Å3": {"Ba": 29.2, "La": 24.9, "Y": 17.8, "Te": 46.8}}, "structure": {"cell": {"a": 7.968, "b": 13.794, "c": 8.242, "beta": 108.83}, "sites": [["Ba", "2a", 0, 0, 0], ["Ba", "4g", 0, 0.3376, 0], ["La", "2d", 0, 0.5, 0.5], ["Y", "4h", 0, 0.1679, 0.5], ["Te", "4i", 0.2286, 0, 0.7181], ["Te", "8j", 0.2462, 0.3282, 0.7224]], "relaxed_in": "r²SCAN+rVV10", "starting_structure": "a calculated one from the Alexandria database"}, "ground_state": {"method": "r²SCAN+rVV10", "program": "our DFT code", "energy_above_hull_meV_per_atom": 30, "magnetic_order": "none"}, "run_times": {"this_property": ["Our DFT code, r²SCAN+rVV10 single point with Bader charges (12 atoms, 240 k-points): 29 s on 16 vCPUs (AMD EPYC)."]}}